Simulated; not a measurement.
{"formula": "Ba5As2OS", "space_group": "Cmc2_1", "property": "orbital make-up of the electronic states", "method": {"name": "r²SCAN+rVV10, with Löwdin's projections of the states", "program": "our DFT code", "known_error": "In our tests on 61 crystals, our DFT code and VASP agreed within 0.05 eV on a centre and 1 point on a share nine times in ten, but another choice of orbitals often changes a share by 10 to 60% of itself, and typically moves a centre by 0.1 eV, or by 0.3 for an early metal's d and 0.7 for a metal's p."}, "notes": ["Our DFT code projects the states on free atoms' orbitals, made orthogonal by Löwdin's method, and our own script averages over energy, so counts and shares are approximate.", "A shell's centre is the mean energy of the middle 80% of its filled states, over all its element's atoms, and its marks are the means around their 10% and 90% points. Its count includes its share of the bonds, so a formally empty shell has one too.", "What a shell has below the lowest energy that is counted, as in the 2s bands of N, O and F, is left out, so its count can be short.", "Energies are from the valence-band top, and states are counted down to −12 eV, or −17 for Ba 5p and As 4s. A shell may have gaps between its marks, so its centre is a mean and needn't be a level. Weight in a distant band can pull a mark far out, and the centre too.", "The shares of the highest filled and the lowest empty state are means over any states that are degenerate with them. Those within 0.3 eV can differ, since a flatter band nearby can outweigh that state.", "The rest of the states lies in shells that aren't named, such as most elements' outer s, or in no orbital, as between the atoms. Most metals' empty p shells aren't projected on, so their neighbours' counts and shares take in part of that weight.", "The empty d shell of Ba is projected on for the shares, and not for the counts.", "The d shell of Ba is wide enough to take in part of the neighbours' states, so its weight in the filled states can be too high.", "These states are calculated without spin–orbit coupling, which would split Ba 5p."], "caution": "The crystal's structure or ground state is in some doubt; see the notes after the results.", "structure": {"cell": {"a": 4.682, "b": 18.909, "c": 13.19}, "sites": [["Ba", "4a", 0, 0.0054, 0], ["Ba", "4a", 0, 0.137, 0.2252], ["Ba", "4a", 0, 0.1733, 0.5848], ["Ba", "4a", 0, 0.2099, 0.8987], ["Ba", "4a", 0, 0.4635, 0.2482], ["As", "4a", 0, 0.3705, 0.5385], ["As", "4a", 0, 0.3875, 0.9123], ["O", "4a", 0, 0.0427, 0.6739], ["S", "4a", 0, 0.2978, 0.2365]], "relaxed_in": "r²SCAN+rVV10", "starting_structure": "a calculated one from the Alexandria database"}, "values": {"filled_shells": {"Ba 5p": {"electrons_per_atom": 5.9, "centre_eV": -13.33, "lower_mark_eV": -13.9, "upper_mark_eV": -12.6}, "As 4s": {"electrons_per_atom": 1.8, "centre_eV": -8.98, "lower_mark_eV": -9.7, "upper_mark_eV": -8.8}, "As 4p": {"electrons_per_atom": 4.9, "centre_eV": -1.0, "lower_mark_eV": -1.5, "upper_mark_eV": -0.5}, "O 2p": {"electrons_per_atom": 5.3, "centre_eV": -3.03, "lower_mark_eV": -3.4, "upper_mark_eV": -2.6}, "S 3p": {"electrons_per_atom": 5.3, "centre_eV": -2.86, "lower_mark_eV": -3.2, "upper_mark_eV": -2.3}}, "shares_within_0.3_eV_of_the_valence_band_top_percent": {"As 4p": 78, "Ba 5d": 15, "S 3p": 2, "the rest": 5}, "shares_within_0.3_eV_of_the_conduction_band_bottom_percent": {"Ba 5d": 91, "As 4p": 4, "S 3p": 1, "the rest": 4}, "shares_of_the_highest_filled_state_percent": {"As 4p": 87, "Ba 5d": 5, "S 3p": 3, "the rest": 5}, "shares_of_the_lowest_empty_state_percent": {"Ba 5d": 95, "O 2p": 1, "the rest": 3}}, "ground_state": {"method": "r²SCAN+rVV10", "program": "our DFT code", "energy_above_hull_meV_per_atom": 36, "magnetic_order": "none"}, "notes_on_the_results": {"notes": ["The highest energy at which Ba 5p holds most of the states is −12.23 eV, and the next band begins 0.30 eV above that.", "The remaining notes are on the crystal's structure and ground state.", "At its size, the gap in r²SCAN+rVV10 is typically 20 to 40% too narrow, by our tests, and can be under half the real one."]}, "run_times": {"this_property": ["Our DFT code, r²SCAN+rVV10 single point with density of states, 2 runs (18 atoms, 147 k-points, 720-point k-mesh for the density of states): 2.8 to 2.9 min each on 16 vCPUs (AMD EPYC).", "Of these, the runs added for the analysis of the shells (methods run: r²SCAN+rVV10) used 44 vCPU-minutes.", "Of these, the runs added for the analysis of the band edges (methods run: r²SCAN+rVV10) used 47 vCPU-minutes.", "A calculation may also rest on runs that weren't added for it."]}}